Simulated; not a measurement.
{"formula": "SrCa5Te6", "space_group": "C2/m", "property": "phonon spectrum", "method": {"name": "harmonic phonons by finite displacements in r²SCAN+rVV10", "program": "The DFT code for the forces and phonopy 4.13 for the interpolation, with our own scripts for the force constants and sums", "known_error": "In our tests of r²SCAN on insulators without moments, the highest optical frequency at Γ, without any longitudinal shift, was typically 1.3% from the measured one (91 crystals) and the entropy at 298 K 1.2% (62), with nine in ten within about 6 and 4%, but one soft polar mode was 30% too low."}, "notes": ["The force constants are from frozen waves at 6 distinct wavevectors, on a superlattice that is at least 15 Å across.", "The LO–TO splitting is from Born charges and ε∞ found by perturbation theory with r²SCAN.", "The optical frequencies at Γ are without the shift of the longitudinal modes.", "The sums over the modes are given whether or not the crystal survives to each temperature, and leave out anharmonicity and thermal expansion.", "An instability between the calculated wavevectors could be missed, as could a weak one to a uniform strain.", "The Debye temperature is that of a Debye spectrum with the same mean frequency, and can lie far from the usual one, which rests on the sound waves.", "The dispersion's lines are in the reciprocal axes of the conventional cell, and run from Γ up to the wave that doubles the primitive cell. A point with * is interpolated, which is least sure for the lowest branches, and can make a real mode imaginary. At ζ = 0 the longitudinal modes have their shift for that direction.", "Wavevectors q are in the reciprocal axes of the conventional cell. After ≡ comes the shortest equivalent one.", "The values leave out spin–orbit coupling.", "The remaining notes are on the crystal's structure and ground state.", "The gap in r²SCAN+rVV10 is typically 20 to 30% too narrow, by our tests.", "With spin–orbit coupling a gap in r²SCAN+rVV10 is usually too narrow, so it needn't be nearer the real one than the gap without."], "structure": {"cell": {"a": 7.842, "b": 13.582, "c": 7.838, "beta": 109.48}, "sites": [["Sr", "2a", 0, 0, 0], ["Ca", "2d", 0, 0.5, 0.5], ["Ca", "4g", 0, 0.3328, 0], ["Ca", "4h", 0, 0.165, 0.5], ["Te", "4i", 0.2559, 0, 0.746], ["Te", "8j", 0.2447, 0.3297, 0.7456]], "relaxed_in": "r²SCAN+rVV10", "starting_structure": "a calculated one from the Alexandria database"}, "values": {"has_imaginary_modes": false, "highest_frequency_cm-1": 224, "optical_frequencies_at_gamma_cm-1": [72, 76, 76, 77, 80, 82, 82, 84, 89, 93, 97, 102, 103, 107, 116, 126, 128, 131, 142, 147, 153, 155, 156, 156, 158, 162, 163, 167, 174, 182, 183, 185, 217], "highest_longitudinal_frequency_at_gamma_cm-1": 224, "frequencies_at_zone_boundary_cm-1": {"q = (1, 0, 0) ≡ (0, 1, 0)": [46, 48, 56, 56, 68, 69, 76, 79, 80, 82, 82, 86, 86, 91, 91, 97, 106, 116, 126, 130, 131, 142, 148, 153, 157, 158, 160, 160, 162, 163, 166, 182, 183, 198, 211, 217], "q = (1/2, 1/2, 0)": [49, 51, 64, 65, 66, 72, 72, 75, 84, 87, 87, 90, 91, 92, 95, 95, 96, 101, 132, 134, 137, 145, 148, 151, 156, 157, 160, 162, 164, 165, 176, 178, 182, 191, 198, 208], "q = (1/2, 1/2, 1/2)": [53, 55, 57, 57, 62, 62, 64, 65, 80, 84, 84, 88, 92, 97, 99, 103, 106, 116, 127, 128, 132, 143, 148, 153, 155, 158, 159, 159, 159, 165, 170, 178, 187, 193, 198, 218], "q = (1, 0, 1/2) ≡ (0, 1, 1/2)": [55, 56, 59, 59, 70, 71, 71, 72, 74, 76, 85, 88, 90, 96, 101, 102, 108, 108, 130, 132, 140, 146, 147, 149, 155, 157, 158, 161, 164, 164, 178, 180, 186, 187, 189, 199], "q = (0, 0, 1/2)": [57, 57, 59, 59, 73, 74, 78, 78, 78, 80, 81, 82, 82, 87, 98, 100, 104, 105, 130, 132, 136, 145, 146, 149, 155, 158, 161, 163, 163, 165, 172, 180, 181, 187, 209, 223]}, "dispersion_cm-1": {"(ζ, 0, 0)": {"ζ = 0": [0, 0, 0, 72, 75, 76, 77, 80, 81, 82, 83, 89, 93, 97, 102, 103, 107, 116, 127, 128, 131, 142, 147, 153, 155, 156, 157, 162, 163, 166, 174, 180, 182, 185, 216, 219], "ζ = 1/2*": [56, 57, 58, 59, 71, 72, 73, 75, 76, 80, 82, 83, 87, 93, 100, 101, 106, 107, 131, 132, 136, 144, 150, 150, 154, 155, 160, 161, 165, 166, 175, 176, 185, 185, 195, 215], "ζ = 1": [46, 48, 56, 56, 68, 69, 76, 79, 80, 82, 82, 86, 86, 91, 91, 97, 106, 116, 126, 130, 131, 142, 148, 153, 157, 158, 160, 160, 162, 163, 166, 182, 183, 198, 211, 217]}, "(0, ζ, 0)": {"ζ = 0": [0, 0, 0, 72, 76, 76, 77, 80, 81, 82, 83, 89, 93, 97, 102, 103, 107, 116, 126, 129, 131, 142, 147, 153, 156, 156, 158, 162, 163, 167, 169, 182, 183, 185, 217, 218], "ζ = 1/2*": [25, 36, 47, 64, 64, 72, 73, 76, 80, 84, 86, 86, 89, 95, 100, 104, 109, 111, 126, 129, 134, 140, 150, 153, 153, 157, 158, 162, 163, 164, 165, 177, 192, 199, 209, 215], "ζ = 1": [46, 48, 56, 56, 68, 69, 76, 79, 80, 82, 82, 86, 86, 91, 91, 97, 106, 116, 126, 130, 131, 142, 148, 153, 157, 158, 160, 160, 162, 163, 166, 182, 183, 198, 211, 217]}, "(0, 0, ζ)": {"ζ = 0": [0, 0, 0, 72, 75, 76, 77, 80, 81, 82, 83, 89, 93, 97, 102, 103, 107, 116, 126, 128, 132, 142, 147, 153, 155, 156, 157, 162, 163, 167, 174, 182, 182, 185, 209, 224], "ζ = 1/4*": [30, 31, 43, 74, 74, 75, 77, 79, 79, 81, 81, 85, 86, 100, 101, 102, 103, 107, 130, 131, 133, 143, 146, 151, 155, 157, 160, 162, 163, 165, 175, 180, 181, 187, 209, 223], "ζ = 1/2": [57, 57, 59, 59, 73, 74, 78, 78, 78, 80, 81, 82, 82, 87, 98, 100, 104, 105, 130, 132, 136, 145, 146, 149, 155, 158, 161, 163, 163, 165, 172, 180, 181, 187, 209, 223]}}, "density_of_states": {"bin_width_cm-1": 20, "percent_of_modes": [0, 1, 7, 16, 17, 8, 8, 16, 14, 7, 5, 0]}, "mean_frequency_cm-1": 121, "mean_frequency_by_element_cm-1": {"Sr": 115, "Ca": 157, "Te": 93}, "debye_temperature_of_the_mean_frequency_K": 232, "widest_gap_cm-1": 10, "branch_groups": [{"branches": 18, "range_cm-1": [0, 116], "kinetic_energy_percent": {"Te": 84, "Ca": 11}}, {"branches": 18, "range_cm-1": [126, 224], "kinetic_energy_percent": {"Ca": 73, "Te": 16, "Sr": 11}}], "zero_point_energy_meV_per_atom": 22.5, "vibrational_free_energy_meV_per_atom": {"50 K": 22, "100 K": 16, "200 K": -10, "298 K": -47, "600 K": -205, "1000 K": -474}, "vibrational_entropy_J_per_K_mol_atoms": {"50 K": 5.9, "100 K": 16.5, "200 K": 31.4, "298 K": 40.9, "600 K": 58.1, "1000 K": 70.7}, "isochoric_heat_capacity_J_per_K_mol_atoms": {"50 K": 10.9, "100 K": 19.2, "200 K": 23.2, "298 K": 24.1, "600 K": 24.7, "1000 K": 24.9}, "isochoric_specific_heat_at_298_K_J_per_g_K": 0.275, "mean_on_site_force_constant_N_per_m": {"Sr": 76, "Ca": 61, "Te": 73}, "rms_displacement_along_one_axis_at_298_K_Å": {"Sr": 0.105, "Ca": 0.111, "Te": 0.102}, "rms_displacement_along_one_axis_at_0_K_Å": {"Sr": 0.044, "Ca": 0.055, "Te": 0.04}, "rms_displacement_by_axis_at_298_K_Å": {"Sr": {"a": 0.105, "b": 0.105, "c": 0.105}, "Ca": {"a": 0.111, "b": 0.111, "c": 0.111}, "Te": {"a": 0.102, "b": 0.101, "c": 0.102}}}, "ground_state": {"method": "r²SCAN+rVV10", "program": "dft", "energy_above_hull_meV_per_atom": 6, "magnetic_order": "none"}, "notes_on_the_results": {"notes": ["The zone's boundary is listed only where a wave doubles the cell. The softest mode there has 68% of its kinetic energy on Te, 18% on Sr and 13% on Ca."]}, "run_times": {"this_property": ["r²SCAN+rVV10 single point (12 atoms, 4×4×4 k-mesh): 40 s on 4 vCPUs (Intel Xeon).", "r²SCAN+rVV10 single point, 98 runs: from 12 s (12 atoms, 4×4×4 k-mesh) to 38 s (24 atoms, 32 k-points) on 16 vCPUs (AMD EPYC), summing to 42 min.", "r²SCAN DFPT permittivity and Born charges with their ground state (12 atoms, 36 k-points, further k-points of its own for the field's response): 39 s on 16 vCPUs (AMD EPYC).", "phonopy, phonon spectrum and thermal properties from given force constants (12 atoms): 3 s on 4 vCPUs (AMD EPYC).", "phonopy, phonon density of states from given force constants (12 atoms): 2 s on 4 vCPUs (AMD EPYC).", "phonopy, phonon dispersion from given force constants (12 atoms): 2 s on 4 vCPUs (AMD EPYC).", "Together these used 11 vCPU-hours."]}}